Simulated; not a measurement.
{"fragment": "CN", "formula": "CN", "covered_by": "O*, 12 in the cell, or 10.7 a nm²", "face": "Mo(110)", "about": "Part of a network of reactions for the thermal atomic layer deposition of Mo on itself. The slab was cut from the crystal at rev-vdW-DF2's lattice (a = 3.149 Å), and is 6.7 Å thick, with its lowest 50% of atoms held. In rev-vdW-DF2's tests of this slab with Cl, CO and an adatom, a finer k-mesh than the energies' moved an energy of adsorption by up to 0.03 eV (1.5%), a wider cell (where the site was the same) by 0.02 eV (0.8%), and more held layers by 0.02 eV (0.9%), where the percentages are of those energies' mean size. ", "method": "Plane-wave PAW DFT in our DFT code. rev-vdW-DF2 made the structures and vibrations, from starts that learned potentials proposed, and r²SCAN+rVV10, optB88-vdW and RPBE are single points on those structures. optB88-vdW is close kin to rev-vdW-DF2, so their agreement shows little. RPBE has no dispersion, so it binds large fragments too weakly, to the slab and to each other. A star marks what is adsorbed. Energies are electronic, with no zero-point energy unless they say so. PET-MAD ran with D3 dispersion. The slab is Mo64, with its lowest 32 atoms held, in a cell of 1.12 nm² by 22.5 Å, with a dipole correction. Its k-mesh is 2×2 shifted for structures and 3×3 for energies, which are extrapolated from a Gaussian smearing of 0.2 eV. Each energy had a search for lower electronic states. rev-vdW-DF2's also tested for a magnet, and the other methods have spin only where it found one. In a bond or a structure the slab's atoms are marked (s) and the layer's (l), and z is from the slab's highest atom under the layer alone. Atoms count as bonded within 1.22 times the sum of their covalent radii plus 0.1 Å, and hollows of different stacking aren't told apart. Wavenumbers are with the slab held still, so by the reduced mass the stretch of a bond to one of its atoms is too low, by up to about half where that atom is much the lighter. The layer is held still too, so the stretch of a heavy atom's bond to one of its light atoms can be several times too low. The layer's copies are spectators, and whatever the equation names is added to them. Every structure has that same count, which stay whole on the slab but are arranged anew, and its energy is taken against the layer alone, as its own search arranged it, which needn't be the lowest way. What is added can squeeze the spectators into the rest of a small cell, which can cost more than on a wide face at this coverage. Only a metal atom that is added, bare or in a complex, may bond to spectators, and not if one of its ligands is their like. Any other bond to one counts as another species, and so as another step. Whether such a layer would form, or last at a process's temperature, isn't tested here.", "the_layer_alone_in_rev-vdW-DF2": {"copies_by_their_bonds": {"O to 3 Mo": 11, "O to 4 Mo": 1}}, "known_errors": ["Against 9 binding energies of H, O and small molecules on Ru, Rh and Ir, derived from measurements, the mean absolute error was 0.33 eV (29% of the mean size) in rev-vdW-DF2, 0.49 (43%) in r²SCAN+rVV10, 0.33 (29%) in optB88-vdW and 0.29 (25%) in RPBE. In rev-vdW-DF2, all of them were too strong. RPBE's error is mostly that of NH₃ and two alkanes, which it binds too weakly or not at all. In rev-vdW-DF2, 7 differences between them of over 0.2 eV (0.61 on average) were 25% off, and 100% had the right sign. So rev-vdW-DF2 missed our pass mark (0.2 eV and 25%, with differences under 50% off and 85% right in sign). Trends between faces are barely tested. No measured case had a halogen, a precursor or a large ligand, or was on Mo or a compound.", "That check is of clean faces. Among spectators only two values were checked, water's binding among O on Ru and CO's barrier to burning among O on Rh (with 0.44 of a layer, against the measured 0.5), and the mean absolute error was 0.18 eV (20% of the mean size) in rev-vdW-DF2, 0.33 (37%) in r²SCAN+rVV10, 0.18 (21%) in optB88-vdW and 0.27 (30%) in RPBE. These are too few for a pass.", "A lower arrangement may exist. A fragment that is no step's reactant has seldom had such a start.", "Of 161 random states and tops on covered faces, a search twice as long from another seed found one lower by over 0.1 eV for 29 (18%), by 1.12 eV at most, and only a higher one for 25. It found one for 1 of the 2 that had none.", "In 14 random cases with no spin in the narrower cells, VASP's r²SCAN+rVV10 gave the saddles' heights over their two ends within 0.008 eV of this program's on average (1.0% of their mean size), and 0.04 eV at worst."], "search": "The learned potential PET-MAD relaxed 56 starts, and then 80 changes to the lowest. Another learned potential relaxed the lowest again. DFT relaxed 5 of the proposed structures.", "reaction": "CH4(g) + NH3(g) → CN* + 3.5 H2(g)", "its_energy_eV": {"covered": {"rev-vdW-DF2": 1.24, "r²SCAN+rVV10": 1.36, "optB88-vdW": 1.29, "RPBE": 1.97, "range": "0.73 eV, 50% of their mean size (0.12 eV without RPBE)", "signs": "agree"}, "clean": {"rev-vdW-DF2": 0.44, "r²SCAN+rVV10": 0.56, "optB88-vdW": 0.43, "RPBE": 1.12}}, "rise_from_the_clean_face_eV": {"rev-vdW-DF2": 0.8, "r²SCAN+rVV10": 0.8, "optB88-vdW": 0.86, "RPBE": 0.85, "range": "0.06 eV, 7% of their mean size (0.06 eV without RPBE)", "signs": "agree"}, "in_rev-vdW-DF2": {"bonded": "C to 3 Mo; N to 3 Mo", "bonded_on_the_clean_face": "C to 3 Mo; N to 3 Mo", "bonds_to_the_slab_Å": {"C1–Mo(s)": [2.04, 2.25, 2.26], "N2–Mo(s)": [2.1, 2.32, 2.33]}, "own_bonds_Å": {"C1–N2": 1.26}, "bader_charge_e": -1.1, "bader_charges_e": {"C1": 0.15, "N2": -1.25}, "work_function_eV": {"the_layer_alone": 5.94, "with_it": 6.16}, "wavenumbers_cm-1": "297 344 423 456 463 1540", "to_the_nearest_spectators_Å": ["N2–O(l) 2.80", "N2–O(l) 2.83", "C1–O(l) 3.08"], "structure_Å": "C1 0.00 0.00 1.22; N2 -1.02 0.72 1.36; Mo(s) -1.50 -0.97 -0.16; Mo(s) 1.23 -0.90 -0.14; Mo(s) 0.41 1.71 -0.18; Mo(s) -2.35 1.65 0.03; O(l) -1.95 3.34 1.10; O(l) -3.84 0.79 1.10; O(l) 2.50 -1.79 1.09"}, "run_times": ["a search for a fragment's layers with the learned potential PET-MAD (89 atoms): 1,288 s on 16 vCPUs (AMD EPYC).", "anneals by molecular dynamics, and relaxations with a learned potential, and not DFT (76 atoms): 125 s on one shared H100.", "relaxations with a learned potential, and not DFT, 2 runs (76 to 78 atoms): 1 to 2 s each on one shared H100.", "rev-vdW-DF2 relaxation of a slab in our DFT code, 10 runs (76 to 78 atoms): 40 to 285 s each on 16 vCPUs (AMD EPYC, Intel Xeon).", "rev-vdW-DF2 single point on a slab in our DFT code, with a search for lower electronic states, 3 runs (76 to 78 atoms): 17 to 762 s each on 16 vCPUs (AMD EPYC, Intel Xeon).", "a search for a fragment's poses with the learned potential PET-MAD (66 atoms): 59 s on 16 vCPUs (AMD EPYC).", "a search for a fragment's poses among spectators with the learned potential PET-MAD (78 atoms): 400 s on 16 vCPUs (Intel Xeon).", "r²SCAN+rVV10 single point on a slab in our DFT code, with a search for lower electronic states, 2 runs (76 to 78 atoms): 117 to 230 s each on 16 vCPUs (AMD EPYC).", "optB88-vdW single point on a slab in our DFT code, with a search for lower electronic states, 2 runs (76 to 78 atoms): 35 to 49 s each on 16 vCPUs (AMD EPYC).", "RPBE single point on a slab in our DFT code, with a search for lower electronic states, 2 runs (76 to 78 atoms): 31 to 51 s each on 16 vCPUs (AMD EPYC).", "rev-vdW-DF2 force constants of an adsorbate by finite differences in our DFT code (78 atoms): 543 s on 16 vCPUs (Intel Xeon)."]}